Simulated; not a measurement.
{"formula": "MgRh2Bi2", "space_group": "Pmmn", "property": "electric field gradients and quadrupole couplings", "method": {"name": "r²SCAN", "program": "dft", "known_error": "In our tests on 74 crystals, none a known magnet or with a U, 83 quadrupole couplings lay typically 10% from the measured ones, but small ones can be far off, and in four salts with nearly degenerate d orbitals Fe's Mössbauer splittings were mostly 1.6 to 3 times too large."}, "notes": ["The gradients are for atoms at rest. Vzz is the tensor's principal value of largest size. A coupling is the size of eQVzz/h, for the isotope's tabulated quadrupole moment Q (Stone, IAEA, INDC(NDS)-0833, 2021, and for Bi arXiv:2503.19488). A site's number counts its element's sites in the structure's order. The gradients are calculated with harder PAW data than usual, which can change the gradients at elements other than Bi by about a tenth.", "Spin–orbit coupling is left out, which can move the gradients at and beside Bi. In our tests it moved some heavy elements' by next to nothing, and Bi's in Bi₂Se₃ by over half.", "The gradients are those of the magnetic state, whose order, uneven filling of the orbitals or slight distortion can give a site a gradient or an asymmetry that the structure's symmetry forbids. Where it makes a site's atoms differ, the largest is given. An NQR line leaves out the hyperfine field of that order, which would split it.", "The remaining notes are on the crystal's structure and ground state.", "The magnetic orders were compared without spin–orbit coupling, which is strong on Rh, and can change which is lowest."], "caution": "Some of these results are doubtful; see the notes after them.", "structure": {"origin_choice": 2, "cell": {"a": 4.531, "b": 4.666, "c": 9.78}, "sites": [["Mg", "2a", 0.25, 0.25, 0.1652], ["Rh", "2b", 0.25, 0.75, 0.0037], ["Rh", "2b", 0.25, 0.75, 0.3286], ["Bi", "2a", 0.25, 0.25, 0.484], ["Bi", "2a", 0.25, 0.25, 0.8335]], "relaxed_in": "r²SCAN", "starting_structure": "a calculated one from the Alexandria database"}, "values": {"sites": {"Mg": {"Vzz_1e21_V_per_m2": 1.01, "asymmetry": 0.69, "isotope": "25Mg", "quadrupole_coupling_size_MHz": 4.88, "highest_NQR_line_MHz": 1.36}, "Rh1": {"Vzz_1e21_V_per_m2": 2.08, "asymmetry": 0.21}, "Rh2": {"Vzz_1e21_V_per_m2": -2.88, "asymmetry": 0.44}, "Bi1": {"Vzz_1e21_V_per_m2": -19.4, "asymmetry": 0.69, "Vzz_axis": "along c (towards a neighbouring Mg)", "isotope": "209Bi", "quadrupole_coupling_size_MHz": 198, "highest_NQR_line_MHz": 31.6}, "Bi2": {"Vzz_1e21_V_per_m2": -32.5, "asymmetry": 0.36, "Vzz_axis": "along a", "isotope": "209Bi", "quadrupole_coupling_size_MHz": 332, "highest_NQR_line_MHz": 54.7}}}, "ground_state": {"method": "r²SCAN", "program": "dft", "energy_above_hull_meV_per_atom": 92, "magnetic_order": "ferromagnetic", "kind_of_order_is_decided_in_this_method": false}, "notes_on_the_results": {"notes": ["By Löwdin's projections, Bi1's p orbital along the axis of Vzz holds 1.18 electrons, and the two across it 1.01 each on average; Bi2's p orbital along the axis of Vzz holds 1.23 electrons, and the two across it 1.12 each on average. These counts move charge from anions to cations, so they compare only between sites with like neighbours, and to about 0.03 electron. In our tests an imbalance of under 0.2 electron followed the gradient poorly.", "At Mg, Rh1 and Rh2, a coarser mesh of k-points may change the gradient by up to a quarter, or by 0.04 × 10²¹ V/m² where it is small.", "The remaining notes are on the crystal's structure and ground state.", "The magnetic order is undecided, since the lowest states are too close to rank with confidence. DFT often gives a metal weak moments that the real one lacks, so this one's may not be real."]}, "run_times": {"this_property": ["r²SCAN single point with electric field gradients, 2 runs (10 atoms, spin-polarised, 800 eV cutoff): 2.3 min (896 k-points) and 4.4 min (1,872 k-points) on 16 vCPUs (AMD EPYC).", "r²SCAN single point (10 atoms, 432 k-points, spin-polarised): 42 s on 16 vCPUs (AMD EPYC).", "Together these used 2.0 vCPU-hours."]}}